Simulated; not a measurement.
{"formula": "Na2VCl6", "space_group": "P2_1/c", "property": "Bader charges", "method": {"name": "r²SCAN+U (U = 1 eV on V), with Bader's analysis of the density", "program": "our DFT code", "known_error": "In our tests on over 100 crystals, our DFT code's and VASP's mean charges of an element differed by 0.01 e in the median, and by about 0.3 e at most, in perchlorates, where our DFT code's match a calculation with all the electrons."}, "notes": ["Sites are numbered by element in the order of the structure's list, and are given only where an element's atoms differ by 0.05 e or more.", "A Bader charge is not an oxidation state: in a salt it's usually smaller, and in an alloy it also counts how the atoms share the space.", "Our own script averages the atoms' charges, and gives any maximum of the density on a bond between two like atoms of a non-metal or metalloid to those atoms.", "The remaining notes are on the crystal's structure and ground state.", "In our tests on five chlorides and bromides, the gap in r²SCAN with a U was up to 1.5 eV too narrow.", "r²SCAN+U can choose the wrong magnetic order, or give one to a crystal that really has none.", "A U can give moments to a compound with one d electron that really has none, as it does the metal SrVO₃, and VO₂, whose ions really pair."], "caution": "The crystal's structure or ground state is in some doubt; see the notes after the results.", "structure": {"cell": {"a": 6.545, "b": 6.868, "c": 11.089, "beta": 122.22}, "sites": [["Na", "4e", 0.3082, 0.0995, 0.7716], ["V", "2a", 0, 0, 0], ["Cl", "4e", 0.103, 0.0294, 0.2342], ["Cl", "4e", 0.219, 0.7156, 0.0586], ["Cl", "4e", 0.3446, 0.1811, 0.0565]], "relaxed_in": "r²SCAN+U (U = 1 eV on V)", "starting_structure": "a calculated one from the Alexandria database"}, "values": {"mean_charges_e": {"Na": 0.9, "V": 1.95, "Cl": -0.62}, "charges_of_unlike_sites_e": {"Cl1": -0.62, "Cl2": -0.6, "Cl3": -0.65}, "mean_basin_volumes_Å3": {"Na": 9.6, "V": 8.3, "Cl": 30.4}}, "ground_state": {"method": "r²SCAN+U", "program": "our DFT code", "energy_above_hull_meV_per_atom": 0, "magnetic_order": "ferromagnetic", "kind_of_order_is_decided_in_this_method": false}, "notes_on_the_results": {"notes": ["The remaining notes are on the crystal's structure and ground state.", "Learned potentials relaxed some other structures of this formula and put them higher, and DFT didn't calculate them, so one may still be lower.", "The magnetic order is undecided, since the lowest states are too close to rank with confidence.", "The gap depends on the order: in r²SCAN+U and on the same k-points, another state, with opposed spins and no net moment, has a gap that is 0.09 eV wider."]}, "run_times": {"this_property": ["Our DFT code, r²SCAN+U single point with Bader charges (18 atoms, 96 k-points, spin-polarised): 54 s on 16 vCPUs (Intel Xeon)."]}}